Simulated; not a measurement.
{"material": "amorphous Fe₇₉B₁₁Si₁₀", "nominal_atomic_percent": {"B": 11.0, "Fe": 79.0, "Si": 10.0}, "how_its_cells_were_made": "The learned potential PET-OMat-S 1.0 cooled 4 melts of about 100 atoms (starting temperature 2400 to 2500 K) at 66 to 70 K/ps, with its pressure corrected to DFT's, to 45% of their starting temperature, and then to 300 K in a few ps. VASP, in r²SCAN at one k-point, with collinear spin from a ferromagnetic start, then relaxed each glass's atoms and volume at 0 K. So fast a quench leaves more disorder than a real glass has, and the composition may really crystallise or unmix.", "cell": "Number 2 of 4. One cell's values scatter about the glass's.", "atoms_in_the_cell": {"B": 12, "Fe": 80, "Si": 10}, "structure": {"method": "A learned potential's quench, relaxed in r²SCAN by VASP.", "cubic_cell_side_angstrom": 10.431, "positions_angstrom": {"B": [[10.34, 9.34, 3.35], [7.47, 9.42, 7.31], [8.71, 8.24, 0.52], [1.11, 8.96, 0.28], [6.56, 9.48, 8.76], [8.43, 0.67, 10.16], [6.8, 9.83, 3.89], [3.51, 4.2, 9.89], [3.6, 2.21, 1.65], [6.63, 5.51, 8.49], [3.72, 7.16, 10.26], [3.28, 9.15, 2.93]], "Fe": [[1.49, 9.83, 2.1], [5.51, 9.6, 2.33], [0.34, 8.88, 5.63], [5.43, 7.56, 1.17], [3.58, 9.99, 0.64], [6.45, 7.51, 7.85], [2.93, 8.7, 6.18], [2.57, 7.77, 1.38], [3.99, 7.31, 3.56], [9.82, 2.19, 0.45], [5.57, 2.05, 6.88], [5.42, 1.35, 1.34], [8.47, 6.44, 1.71], [5.85, 1.36, 3.87], [7.25, 7.04, 10.07], [2.38, 5.05, 3.61], [8.61, 9.19, 9.07], [10.3, 7.27, 9.8], [8.77, 3.85, 1.96], [10.26, 1.17, 2.9], [1.52, 7.75, 3.74], [7.21, 2.26, 10.37], [2.35, 8.29, 9.35], [6.53, 7.37, 3.59], [2.55, 3.87, 1.24], [5.22, 5.16, 6.89], [9.14, 7.65, 4.21], [3.86, 3.47, 5.51], [9.82, 10.06, 0.75], [5.05, 3.63, 0.8], [6.97, 0.53, 5.75], [4.4, 3.44, 3.13], [1.85, 10.25, 4.38], [8.35, 2.37, 4.07], [7.3, 8.53, 5.52], [10.06, 4.8, 0.05], [3.01, 6.16, 5.74], [9.88, 1.11, 8.74], [7.25, 3.79, 7.63], [3.16, 1.96, 7.67], [3.63, 0.76, 3.06], [4.82, 9.47, 4.59], [1.36, 3.18, 9.46], [2.18, 5.82, 9.7], [4.95, 8.61, 9.52], [7.85, 0.94, 1.99], [0.68, 2.58, 7.17], [5.28, 9.7, 7.07], [7.33, 6.13, 6.01], [5.21, 5.37, 4.36], [0.45, 9.26, 8.37], [1.68, 1.57, 1.39], [1.49, 0.5, 9.79], [2.05, 2.43, 3.93], [3.09, 4.38, 7.83], [9.26, 10.26, 6.75], [8.62, 2.19, 6.5], [10.37, 7.89, 1.81], [3.86, 7.1, 7.92], [7.98, 5.07, 3.95], [0.56, 5.13, 7.97], [7.38, 0.95, 8.28], [3.84, 5.72, 1.48], [6.93, 9.73, 0.37], [9.25, 4.58, 6.32], [0.34, 6.25, 5.49], [5.28, 0.74, 9.29], [6.57, 3.53, 5.24], [1.16, 5.87, 1.46], [7.38, 4.59, 10.3], [10.31, 3.61, 4.42], [5.29, 3.38, 8.86], [3.45, 2.03, 10.03], [5.02, 5.73, 9.7], [8.67, 5.76, 8.48], [6.27, 5.42, 2.0], [8.8, 10.33, 4.33], [1.59, 0.32, 6.84], [9.25, 7.61, 7.13], [8.03, 8.86, 2.4]], "Si": [[9.31, 3.4, 8.67], [10.22, 5.75, 3.28], [0.57, 3.52, 2.2], [1.37, 7.25, 7.48], [3.73, 0.94, 5.54], [3.34, 10.13, 8.45], [5.14, 7.41, 5.79], [0.09, 1.32, 5.23], [6.67, 3.13, 2.52], [1.6, 4.25, 5.85]]}}, "density": {"method": "The volume that VASP's r²SCAN gave after the learned potential's quench.", "known_error": "Against 31 measured amorphous metals it was 3% high on average, and its root-mean-square error in a change was 9%.", "g_per_cm3": 7.14}}